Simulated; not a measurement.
{"formula": "NaBi2US6", "space_group": "R3", "property": "Bader charges", "method": {"name": "r²SCAN+rVV10, with Bader's analysis of the density", "program": "our DFT code", "known_error": "In our tests on over 100 crystals, our DFT code's and VASP's mean charges of an element differed by 0.01 e in the median, and by about 0.3 e at most, in perchlorates, where our DFT code's match a calculation with all the electrons."}, "notes": ["A Bader charge is not an oxidation state: in a salt it's usually smaller, and in an alloy it also counts how the atoms share the space.", "Our own script averages the atoms' charges, and gives any maximum of the density on a bond between two like atoms of a non-metal or metalloid to those atoms.", "The values leave out spin–orbit coupling.", "The remaining notes are on the crystal's structure and ground state.", "A partly filled 5f shell has several states in r²SCAN, and a calculation can end in one that is up to 0.1 eV per atom above the lowest, with another gap and another ranking of the magnetic orders.", "The ground state's moments on uranium are the spins alone, without the orbital moments that spin–orbit coupling brings. The real moments on uranium, and their order, may be quite different, or they may vanish.", "r²SCAN puts the filled 5f levels of uranium too high and the empty ones too low, so the real gap may be much wider than r²SCAN's.", "The ground state's two gaps alone don't show whether spin–orbit coupling has inverted the bands.", "With spin–orbit coupling a gap in r²SCAN+rVV10 is usually too narrow, unless the bands are inverted, so it needn't be nearer the real one than the gap without.", "r²SCAN+rVV10 can choose the wrong magnetic order, or give one to a crystal that really has none."], "caution": "The crystal's structure or ground state is in some doubt; see the notes after the results.", "values": {"mean_charges_e": {"Na": 0.86, "Bi": 1.42, "U": 2.18, "S": -0.98}, "mean_basin_volumes_Å3": {"Na": 9.1, "Bi": 22.7, "U": 18.5, "S": 31.1}}, "structure": {"cell": {"a": 6.979, "c": 18.47}, "sites": [["Na", "3a", 0, 0, 0], ["Bi", "3a", 0, 0, 0.1995], ["Bi", "3a", 0, 0, 0.707], ["U", "3a", 0, 0, 0.5108], ["S", "9b", 0.0036, 0.6349, 0.7704], ["S", "9b", 0.0409, 0.3754, 0.2678]], "relaxed_in": "r²SCAN+rVV10", "starting_structure": "a calculated one from the Alexandria database"}, "ground_state": {"method": "r²SCAN+rVV10", "program": "our DFT code", "energy_above_hull_meV_per_atom": 52, "magnetic_order": "ferromagnetic", "kind_of_order_is_decided_in_this_method": false}, "notes_on_the_results": {"notes": ["The remaining notes are on the crystal's structure and ground state.", "The magnetic order is undecided, since the lowest states are too close to rank with confidence.", "The gap depends on the order: in r²SCAN+rVV10 and on the same k-points, another state, with opposed spins and no net moment, has a gap that is 0.06 eV wider."]}, "run_times": {"this_property": ["Our DFT code, r²SCAN+rVV10 single point with Bader charges (10 atoms, 200 k-points, spin-polarised): 86 s on 16 vCPUs (Intel Xeon)."]}}